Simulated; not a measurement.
{"formula": "ZnIn2Te4", "space_group": "I-4", "property": "relaxed structure and ground state", "method": {"name": "r²SCAN0", "program": "dft", "in_general": "The crystal is relaxed with density functional theory in a plane-wave PAW code, using r²SCAN0, a hybrid of r²SCAN with a quarter of exact exchange, with spin. DFT starts from a learned potential's guess (PET-MAD or PET-OMat) where that lies near the starting structure, and from the starting structure too where the guess goes far. A few collinear magnetic orders are tried wherever a moment survives, and the relaxation keeps the starting symmetry unless such an order lowers it. All this is at 0 K, for perfectly ordered crystals, without zero-point energy, spin–orbit coupling, a Hubbard U or long-range dispersion forces. Here r²SCAN relaxes each crystal first and searches its magnetic orders. r²SCAN0 then relaxes it again on a coarser k-mesh, and its energy is corrected to the usual mesh by the change that r²SCAN shows between the two. In HSE06, where we tested it, that leaves an error of about 2 meV per atom in an insulator, and up to 20 in a metal. Where both functionals give a crystal no moments and a gap of over 0.15 eV, and r²SCAN shows that the coarser mesh displaces its structure, that is corrected in the same way.", "caveats": ["r²SCAN0 is meant for wide gaps. In our tests, those that it put under 5 eV were 0.8 eV too wide on average.", "Spin–orbit coupling, which is left out, may narrow this gap. In our tests on 257 tellurides, pooled over methods from PBE and r²SCAN to hybrids and G₀W₀, it took 0.2 eV off the gap in the median, and up to 0.6."]}, "values": {"volume_Å3_per_atom": 33.95, "density_g_per_cm3": 5.63, "formation_energy_eV_per_atom": -0.609, "band_gap_eV": 2.63, "least_direct_gap_eV": 2.63, "magnetic_order": "none"}, "structure": {"cell": {"a": 6.186, "c": 12.422}, "sites": [["Zn", "2a", 0, 0, 0], ["In", "2b", 0, 0, 0.5], ["In", "2c", 0, 0.5, 0.25], ["Te", "8g", 0.2205, 0.2613, 0.8693]], "relaxed_in": "r²SCAN0", "starting_structure": "a calculated one from the Materials Project", "before_relaxation": {"space_group": "I-4", "cell": {"a": 6.209, "c": 12.495}, "sites": [["Zn", "2a", 0, 0, 0], ["In", "2b", 0, 0, 0.5], ["In", "2c", 0, 0.5, 0.25], ["Te", "8g", 0.2169, 0.2617, 0.8691]]}}, "notes_on_the_results": {"notes": ["Relaxed ZnIn₂Te₄: space group I-4, 7 atoms in the primitive cell, 33.95 Å³ per atom, 5.63 g/cm³", "Neighbours: Zn has 4 Te at 2.67 Å [ZnTe₄ tetrahedron, angles 105 to 112°]. In1 has 4 Te at 2.79 Å [InTe₄ tetrahedron]. In2 has 4 Te at 2.79 Å [InTe₄ tetrahedron, angles 106 to 116°]. Te has 1 Zn at 2.67 Å and 2 In at 2.79 Å.", "Formation energy: −0.609 eV per atom, from hcp Zn (space group P6_3/mmc), tetragonal In (space group I4/mmm) and trigonal Te (space group P3_121).", "Magnetism: no moments.", "r²SCAN had relaxed the crystal to 34.34 Å³ per atom.", "Band gap (r²SCAN0): 2.63 eV, direct, at Γ. Spin–orbit coupling, which is left out, may narrow this gap. In our tests on 257 tellurides, pooled over methods from PBE and r²SCAN to hybrids and G₀W₀, it took 0.2 eV off the gap in the median, and up to 0.6. On this structure r²SCAN's gap is 1.43 eV, and direct. r²SCAN0 is meant for wide gaps. In our tests, those that it put under 5 eV were 0.8 eV too wide on average."]}, "run_times": {"this_calculation": ["r²SCAN single point, 4 runs (7 atoms): from 4 s (3×3×3 k-mesh) to 10 s (6×6×6 k-mesh) on 4 vCPUs, summing to 31 s.", "r²SCAN relaxation (7 atoms, 36 k-points, 5 steps): 8 s on 4 vCPUs (AMD EPYC 9R45).", "r²SCAN0 relaxation (7 atoms, 3×3×3 k-mesh, 5 steps): 17 s on 16 vCPUs (AMD EPYC).", "r²SCAN single point with band energies, 2 runs (7 atoms, 36 k-points): 6 s (bands at 18 k-points) and 11 s (bands at 62 k-points) on 4 vCPUs (AMD EPYC).", "r²SCAN0 single point with band energies (7 atoms, 75 k-points, bands at 3 k-points): 33 s on 16 vCPUs (AMD EPYC).", "Together these used 17 vCPU-minutes."]}}